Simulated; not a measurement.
{"fragment": "Mo(PF3)6", "formula": "MoP6F18", "covered_by": "Si*, 26 in the cell, or 15.7 a nm²", "face": "tetragonal MoSi₂(112)", "about": "Part of a network of reactions for the thermal atomic layer deposition of MoSi2 on itself. The slab was cut from the crystal at rev-vdW-DF2's lattice (a = 3.215, c = 7.867 Å), and is 8.3 Å thick, with its lowest 57% of atoms held and Si outermost. In rev-vdW-DF2 it had the lowest surface energy of 19 endings of 9 low-index faces that aren't polar, each in its smallest cell, at chemical potentials midway between those of the film's equilibria with its two neighbouring solids. In rev-vdW-DF2's tests of this slab with Cl, CO and an adatom, a finer k-mesh than the energies' moved an energy of adsorption by up to 0.02 eV (1.8%), a wider cell (where the site was the same) by 0.03 eV (2.3%), and more held layers by 0.09 eV (7.4%), where the percentages are of those energies' mean size. Its outer atoms shift off their symmetric places, in patterns that lie within 0.02 eV a cell of one another. The film is taken to be this form of the crystal, though it may grow in another, or be amorphous.", "method": "Plane-wave PAW DFT in our DFT code. rev-vdW-DF2 made the structures and vibrations, from starts that learned potentials proposed, and r²SCAN+rVV10, optB88-vdW and RPBE are single points on those structures. optB88-vdW is close kin to rev-vdW-DF2, so their agreement shows little. RPBE has no dispersion, so it binds large fragments too weakly, to the slab and to each other. A star marks what is adsorbed. Energies are electronic, with no zero-point energy unless they say so. PET-MAD ran with D3 dispersion. The slab is Mo32Si80, with its lowest 64 atoms held, in a cell of 1.65 nm² by 32.5 Å, with a dipole correction. Its k-mesh is 2×2 shifted for structures and 2×2 shifted for energies, which are extrapolated from a Gaussian smearing of 0.2 eV. Each energy had a search for lower electronic states. rev-vdW-DF2's also tested for a magnet, and the other methods have spin only where it found one. In a bond or a structure the slab's atoms are marked (s) and the layer's (l), and z is from the slab's highest atom under the layer alone. Atoms count as bonded within 1.22 times the sum of their covalent radii plus 0.1 Å, and hollows of different stacking aren't told apart. Wavenumbers are with the slab held still, so by the reduced mass the stretch of a bond to one of its atoms is too low, by up to about half where that atom is much the lighter. The layer is held still too, so the stretch of a heavy atom's bond to one of its light atoms can be several times too low. The layer serves as the surface. Its atoms stay near their places in the lowest arrangement found in which all touch the slab, and none of the slab's moves by over about 1.8 Å. Each energy is taken against that layer alone. Whatever the equation names is added to the whole layer. Whether such a layer would form, or last at a process's temperature, isn't tested here.", "the_layer_alone_in_rev-vdW-DF2": {"copies_by_their_bonds": {"Si to 1 Si": 10, "Si to 1 Mo and 2 Si": 4, "Si to 1 Mo and 3 Si": 4, "Si to 1 Mo and 4 Si": 2, "Si to 2 Si": 2, "Si to 1 Mo and 1 Si": 2, "Si to 4 Si": 1, "Si to 3 Si": 1}, "contacts_of_bonding_length_between_copies": {"Si–Si": 41}, "it_rebuilds_the_face": "It moves atoms of the slab by up to about 1.4 Å."}, "known_errors": ["Against 9 binding energies of H, O and small molecules on Ru, Rh and Ir, derived from measurements, the mean absolute error was 0.33 eV (29% of the mean size) in rev-vdW-DF2, 0.49 (43%) in r²SCAN+rVV10, 0.33 (29%) in optB88-vdW and 0.29 (25%) in RPBE. In rev-vdW-DF2, all of them were too strong. RPBE's error is mostly that of NH₃ and two alkanes, which it binds too weakly or not at all. In rev-vdW-DF2, 7 differences between them of over 0.2 eV (0.61 on average) were 25% off, and 100% had the right sign. So rev-vdW-DF2 missed our pass mark (0.2 eV and 25%, with differences under 50% off and 85% right in sign). Trends between faces are barely tested. No measured case had a halogen, a precursor or a large ligand, or was on Mo or a compound.", "In all 26 whole reactions that were checked against tabulated enthalpies (of metal halides, carbonyls and RuO₄), all four methods put the way from the gaseous precursor to the film too far uphill, by a mean 1.6 to 1.9 eV a molecule (47% to 57% of the mean size). Their spread doesn't show this error, and how it's shared among the steps is unknown.", "That check is of clean faces. Among spectators only two values were checked, water's binding among O on Ru and CO's barrier to burning among O on Rh (with 0.44 of a layer, against the measured 0.5), and the mean absolute error was 0.18 eV (20% of the mean size) in rev-vdW-DF2, 0.33 (37%) in r²SCAN+rVV10, 0.18 (21%) in optB88-vdW and 0.27 (30%) in RPBE. These are too few for a pass.", "A lower arrangement may exist. A fragment that is no step's reactant has seldom had such a start.", "Of 161 random states and tops on covered faces, a search twice as long from another seed found one lower by over 0.1 eV for 29 (18%), by 1.12 eV at most, and only a higher one for 25. It found one for 1 of the 2 that had none.", "In 14 random cases with no spin in the narrower cells, VASP's r²SCAN+rVV10 gave the saddles' heights over their two ends within 0.008 eV of this program's on average (1.0% of their mean size), and 0.04 eV at worst."], "search": "The learned potential PET-MAD relaxed 112 starts, and then 96 changes to the lowest. The starts brought the free molecule down onto the layer, so a lower form may lie behind a barrier. Another learned potential relaxed the lowest again, with more starts. DFT relaxed 5 of the proposed structures. The given state is from one that was taken from the path of a step.", "reaction": "Mo(PF3)6(g) → Mo(PF3)6*", "its_energy_eV": {"covered": {"r²SCAN+rVV10": -1.14, "optB88-vdW": -1.52, "RPBE": -0.24, "signs": "agree"}, "clean": {"rev-vdW-DF2": -0.51, "r²SCAN+rVV10": -0.64, "optB88-vdW": -0.73, "RPBE": 0.34}}, "rise_from_the_clean_face_eV": {"r²SCAN+rVV10": -0.5, "optB88-vdW": -0.79, "RPBE": -0.58, "signs": "agree"}, "in_rev-vdW-DF2": {"bonded": "no bond to the slab", "bonded_on_the_clean_face": "no bond to the slab", "bonds_to_the_slab_Å": "none, and the nearest contact is 3.32 Å", "own_bonds_Å": {"Mo1–P3": 2.36, "F2–P3": 1.58, "P3–F4": 1.58, "P3–F5": 1.57, "Mo1–P7": 2.36, "F6–P7": 1.58, "P7–F8": 1.58, "P7–F9": 1.58, "Mo1–P11": 2.38, "F10–P11": 1.58, "P11–F12": 1.58, "P11–F13": 1.58, "Mo1–P15": 2.36, "F14–P15": 1.57, "P15–F16": 1.58, "P15–F17": 1.58, "Mo1–P19": 2.38, "F18–P19": 1.58, "P19–F20": 1.58, "P19–F21": 1.58, "Mo1–P23": 2.38, "F22–P23": 1.58, "P23–F24": 1.58, "P23–F25": 1.58}, "bader_charge_e": -0.13, "bader_charges_e": {"Mo1": 0.63, "F2": -0.79, "P3": 2.25, "F4": -0.79, "F5": -0.79, "F6": -0.79, "P7": 2.26, "F8": -0.79, "F9": -0.79, "F10": -0.8, "P11": 2.25, "F12": -0.81, "F13": -0.79, "F14": -0.79, "P15": 2.25, "F16": -0.79, "F17": -0.79, "F18": -0.8, "P19": 2.25, "F20": -0.81, "F21": -0.79, "F22": -0.8, "P23": 2.25, "F24": -0.8, "F25": -0.79}, "work_function_eV": {"the_layer_alone": 4.7, "with_it": 4.89}, "wavenumbers_cm-1": "6i 9 13 16 17 24 26 27 33 43 46 50 59 61 64 74 79 86 90 91 93 167 167 169 188 190 193 196 198 199 202 203 206 210 212 215 313 315 316 339 341 348 356 357 358 361 362 366 403 404 404 467 468 477 480 481 507 786 788 790 800 803 804 809 811 816 819 823 835 839 842 851 854 860 907", "structure_Å": "Mo1 0.00 0.00 7.34; F2 2.79 -0.20 9.34; P3 2.03 0.73 8.31; F4 3.25 1.01 7.34; F5 2.10 2.07 9.13; F6 0.92 -2.94 8.88; P7 -0.10 -1.74 8.94; F8 0.12 -1.36 10.46; F9 -1.42 -2.59 9.12; F10 -1.07 2.42 5.07; P11 0.15 1.91 5.93; F12 1.28 2.05 4.84; F13 0.44 3.28 6.68; F14 -0.68 2.31 9.81; P15 -1.33 1.31 8.79; F16 -2.39 2.29 8.16; F17 -2.30 0.58 9.80; F18 0.73 -2.71 5.31; P19 1.34 -1.40 5.96; F20 2.10 -0.86 4.69; F21 2.59 -2.09 6.64; F22 -2.10 -2.05 5.47; P23 -2.04 -0.75 6.37; F24 -2.88 0.20 5.44; F25 -3.21 -1.14 7.35"}, "doubts": ["Some of these results are doubtful; see the notes after them."], "notes_on_the_results": {"doubts": ["Mo(PF3)6* moves distant atoms of the slab or the layer by up to 1.29 Å, so its energy may include a change of the face itself.", "The layer itself may not last. In rev-vdW-DF2 a structure of it in which a copy rose out of contact with the slab lay 0.45 eV lower, and was set aside."]}, "run_times": ["a search for a fragment's layers with the learned potential PET-MAD (151 atoms): 5,990 s on 16 vCPUs (AMD EPYC).", "anneals by molecular dynamics, and relaxations with a learned potential, and not DFT, 2 runs (138 to 140 atoms): 32 to 97 s each on one shared H100.", "relaxations with a learned potential, and not DFT, 3 runs (138 to 163 atoms): 2 to 40 s each on one shared H100.", "rev-vdW-DF2 relaxation of a slab in our DFT code, 17 runs (138 to 163 atoms): 125 to 1,845 s each on 16 vCPUs (AMD EPYC, Intel Xeon).", "rev-vdW-DF2 single point on a slab in our DFT code, with a search for lower electronic states, 4 runs (138 to 163 atoms): 55 to 179 s each on 16 vCPUs (AMD EPYC).", "a search for a fragment's poses with the learned potential PET-MAD (163 atoms): 1,603 s on 16 vCPUs (AMD EPYC).", "r²SCAN+rVV10 single point on a slab in our DFT code, with a search for lower electronic states, 2 runs (138 to 163 atoms): 186 to 369 s each on 16 vCPUs (Intel Xeon).", "optB88-vdW single point on a slab in our DFT code, with a search for lower electronic states, 2 runs (138 to 163 atoms): 61 to 179 s each on 16 vCPUs (AMD EPYC, Intel Xeon).", "RPBE single point on a slab in our DFT code, with a search for lower electronic states, 2 runs (138 to 163 atoms): 93 to 147 s each on 16 vCPUs (Intel Xeon).", "rev-vdW-DF2 force constants of an adsorbate by finite differences in our DFT code, 5 runs (163 atoms): 852 to 3,091 s each on 16 vCPUs (AMD EPYC, Intel Xeon)."]}